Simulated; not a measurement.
{"title": "Selective deposition: binding and first reactions of Ru(tmm)(CO)₃ [tricarbonyl(trimethylenemethane)ruthenium] on amorphous WO₃ with 4.1 OH per nm² (a model of tungsten's native oxide)", "notation": "A star marks what is bound to the surface. ·H marks a molecule or ligand that has taken up a hydrogen. tmm is trimethylenemethane and CO is carbonyl.", "series": [{"series": "Selective deposition: Ru(tmm)(CO)₃ [tricarbonyl(trimethylenemethane)ruthenium] on each surface", "what_changes": "the surface"}, {"series": "Selective deposition: each precursor on amorphous WO₃ with 4.1 OH per nm² (a model of tungsten's native oxide)", "what_changes": "the precursor"}], "method": {"slab": "The slab is a free film of fixed area, which a learned potential quenched from the melt, gave three split water molecules on top, and annealed. r²SCAN+rVV10 then relaxed it, and found no lower form in three anneals of 2 ps from 700 K. Its lower part is held, and its back is bare. For this record DFT relaxed all but the 41 held atoms of the slab's 105 (W₂₄H₆O₇₅), in a periodic cell of 13.00 by 13.00 Å at 120° (1.46 nm²) that is 32.5 Å high.", "dft": "Plane-wave PAW DFT, with a cutoff of 540 eV (around which the plane waves fade out), the Γ point alone, Gaussian smearing of 0.01 eV and a dipole correction. Each gas is one molecule in a box, at the same cutoff. Structures were converged on r²SCAN+rVV10's own forces, to 0.03 eV/Å unless a doubt says otherwise, by our optimiser, in which a learned potential only chooses the next point. Each energy is then a single point with a search for lower electronic states, magnetic ones included. The values in HSE06-D3(BJ), optB88-vdW, rev-vdW-DF2 and ωB97M-V are such single points on r²SCAN+rVV10's structures, and not those methods' own minima or saddles. ωB97M-V was run only where r²SCAN+rVV10 gives the slab a gap of over 1.2 eV in all the states concerned.", "search_for_poses": "Poses of the whole molecule were proposed by the learned potential PET-MAD-S 1.6.0 and another learned potential, from 240 starts and by brief heating. DFT relaxed 6 of the lowest. The bound state is the lowest that stayed whole, of those and of the reactions' own starts, and a lower one may exist.", "search_for_reactions": "The sorts of reaction were chosen by rule, from the molecule's groups and the face's sites. Each was searched with the potential PET-MAD (PET-MAD-S 1.6, learned from r²SCAN without spin), with D3(BJ) added, from many docked starts at a few sites of each kind and from the lowest poses, by climbing from half-made bonds and by driving them. A second search with a learned potential proposed further paths. DFT followed the likeliest paths of the likeliest sorts, going by their tops and by how firmly their products are held. A product is its own path's, and a lower one may lie at another site. A saddle has a negative curvature in DFT, and was followed down on both sides. No barrier was searched for between the gas, the bound state and a path's own start. A lower path, or another reaction altogether, may exist.", "warnings": "The optimiser's points go through the program's interface for dynamics, which can warn of a trajectory's energy whenever the search jumps to an unrelated structure. A real change of electronic state at a given structure shows against its single point, and is then listed as a doubt.", "states": "All of these are r²SCAN+rVV10's, unless a key names another method. An atom's number is its place in the cell, and a bonded neighbour is any atom within about 1.3 times the sum of the covalent radii, which at a saddle can be a mere contact. Energies count from the surface before the step, with any arriving gas far away. An imaginary wavenumber is from DFT's curvature along a direction that the optimiser's model gave, so its size is a lower limit. A slab's gap and edges are those of the whole thin slab at its k-points, surface states and underside included, so they aren't the material's own. Where a molecule has no bound empty level, its LUMO is a state of its box. The dipole is the whole cell's, and is positive where its positive end is on top. Lists of vibrations hold the other atoms still, and so can give a smaller imaginary one. Positions are those of the molecule and the atoms that hold it, with the vacuum along +z."}, "known_errors": ["This method's transition states missed our check against measurements: r²SCAN+rVV10 put 18 of 19, mostly of small molecules on silicon and metals, lower against the gas than experiments do, and was off by 0.38 eV on average (76% of their mean size, or 3.7 decades in a rate at 250 °C), and rev-vdW-DF2 by 0.30 eV (59%). A second check judged r²SCAN+rVV10's mean errors by pass marks that we fixed beforehand. Its measurements are mostly of small molecules, and its desorptions mostly of weakly bound ones, near 200 K. The 55 free-energy barriers to desorption from metals were 22% off, mostly too high, which passes, but is no better than guessing one value for all (rev-vdW-DF2 was 30% off, mostly too low, and misses). Without Au and Ag r²SCAN+rVV10's error is 32%, which would miss. The 31 on bare oxides and graphite were 18% off, which passes (rev-vdW-DF2 was 29% off, and misses). The 20 prefactors of desorption were 1.5 decades off, mostly too high, which only just passes, but is no better than guessing one value for all. The 16 free-energy barriers to a first reaction on metals were 26% off, mostly too low, which misses (rev-vdW-DF2 was 26% off, mostly too low, and misses). The 14 free-energy barriers to a layer's decomposition on metals were 51% off, mostly too high, which misses, and is no better than guessing one value for all (rev-vdW-DF2 was 50% off, and misses). The worst was four times too high, in a perfect layer that left its fragments no free site, and 3 more layers gave no value. The 10 chances that a precursor reacts at a collision were 4.2 decades off, too high in 8, which misses, and is no better than guessing one value for all (rev-vdW-DF2 was 4.0 decades off, too high in 8, and misses). About half of those references are our estimates from the dose that saturates a face, whereas the calculation is for its best site. The 12 chances that H₂ or CH₄ reacts at a collision with a metal were 1.6 decades off, too high in 12, which passes (rev-vdW-DF2 was 1.0 decades off, too high in 10, and passes). The 43 full layers' densities were 27% off, which misses. On metals the outcome was right for 42 of 43 molecules that react on heating, and 18 of 27 that leave whole, which misses. Another 5 of its slowest cases hadn't ended. No rate was checked for a precursor of Mo, Ru or Hf, on a native oxide, or for any precursor on a layer.", "In r²SCAN+rVV10, 39 bound states moved by 0.02 eV on average (1% of the binding), and by 0.2 eV at most. The tops of 34 fastest reactions moved by 0.11 eV (11% of the barrier): four were lower by 0.1 to 0.5 eV, and three were higher, the worst by 0.8 and 1.2 eV. Once a slower reaction's top fell by 0.5 eV, which made it the fastest. Both searches share their potentials and their rules for sites, so they can miss the same path.", "Outside the rates, energies are electronic ones, extrapolated to no smearing, with no zero-point, thermal or entropy terms and no spin–orbit coupling. They hold for this slab and coverage, and the slab's size wasn't varied for this case.", "The face is one ideal slab, without steps, defects or impurities other than any that its description names, and it carries one such molecule in each cell.", "These are calculated steps on ideal slabs, and no forecast of whether or where a film grows, even where the methods agree. A rule that we built on such steps called 22 of 50 published cases of selective deposition rightly (44%), where always saying “no selectivity” gets 25."], "doubts": ["This is one patch of 1.5 nm² of one glass, whose sites differ from each other and from other patches'. All of its W is W(VI), where a real native oxide has lower oxides and the metal beneath it, which can take or give electrons.", "Some of these results are doubtful; see the notes after them."], "binding": {"value": {"quantity": "adsorption energy, which is negative where it binds. With its sign turned it's the barrier to desorption, if none lies in the way of adsorption", "eV": {"r²SCAN+rVV10": -0.72, "HSE06-D3(BJ)": -0.64, "optB88-vdW": -0.84, "rev-vdW-DF2": -0.59, "ωB97M-V": -0.74}, "agreement": "The slab's 5 methods with dispersion agree on the sign, and span 0.25 eV, or 35% of r²SCAN+rVV10's value."}, "relaxed_poses_above_the_lowest_in_r²SCAN+rVV10_eV": "0.00, 0.04, 0.05, 0.05, 0.10, 0.13. These are the relaxations' own energies, before any search for a lower magnetic state.", "held_by": "1 hydrogen bond between its O and the face's H", "shortest_distances_Å": {"its O to the face's H": 2.15}, "states": {"the surface alone": {"bonded_neighbours_Å": {"H98": "O97 0.96", "H104": "O103 0.98"}, "bader_charges_e": {"H98": 0.62, "H104": 0.65}, "gap_eV": {"r²SCAN+rVV10": 2.83, "HSE06-D3(BJ)": 3.83}, "band_edges_from_the_vacuum_eV": {"r²SCAN+rVV10": {"highest_filled": -8.19, "lowest_empty": -5.36}, "HSE06-D3(BJ)": {"highest_filled": -8.97, "lowest_empty": -5.14}}, "dipole_e_Å": 0.36}, "the free molecule": {"bonded_neighbours_Å": {"Ru106": "C119 1.91, C117 1.91, C121 1.91, C108 2.08, C107 2.24, C110 2.24, C109 2.24", "C107": "H112 1.08, H111 1.08, C108 1.43, Ru106 2.24", "O118": "C117 1.14"}, "bader_charges_e": {"Ru106": 0.9, "C107": -0.15, "O118": -1.19}, "homo_lumo_gap_eV": {"r²SCAN+rVV10": 5.03, "HSE06-D3(BJ)": 5.85}}, "the bound molecule": {"bonded_neighbours_Å": {"H98": "O97 0.97", "H104": "O103 0.97", "Ru106": "C117 1.91, C121 1.92, C119 1.92, C108 2.08, C107 2.23, C109 2.24, C110 2.25", "C107": "H112 1.08, H111 1.08, C108 1.44, Ru106 2.23", "O118": "C117 1.15"}, "bader_charges_e": {"H98": 0.64, "H104": 0.61, "Ru106": 0.91, "C107": -0.22, "O118": -1.21, "sum over the atoms from the gas": 0.05}, "gap_eV": {"r²SCAN+rVV10": 1.58, "HSE06-D3(BJ)": 2.19}, "dipole_e_Å": 0.42}}, "vibrations": {"method": "r²SCAN+rVV10, harmonic, with imaginary wavenumbers written as negative", "moving_atoms": "C7H7O3Ru", "zero_point_energy_less_the_reactants_eV": 0.02, "wavenumbers_per_cm": [3651, 3231, 3224, 3220, 3131, 3128, 3115, 2115, 2055, 2020, 1503, 1491, 1483, 1373, 1359, 1050, 1046, 987, 969, 925, 906, 899, 864, 826, 797, 777, 759, 570, 557, 553, 489, 484, 480, 473, 467, 443, 441, 433, 400, 364, 347, 339, 134, 112, 110, 90, 83, 78, 56, 51, 37, 36, 28, 16]}, "positions_Å": "O97 0.53 13.08 16.23; H98 0.52 12.24 16.70; O103 1.35 4.58 16.00; H104 0.76 5.16 16.52; Ru106 -1.27 8.07 19.06; C107 0.00 6.61 17.94; C108 -1.35 6.18 18.18; C109 -2.35 6.91 17.47; C110 -1.66 5.90 19.55; H111 0.81 6.19 18.53; H112 0.24 7.02 16.96; H113 -3.40 6.73 17.70; H114 -2.13 7.27 16.47; H115 -2.68 5.69 19.82; H116 -0.90 5.46 20.17; C117 -0.83 9.60 18.01; O118 -0.55 10.50 17.36; C119 -0.07 8.43 20.51; O120 0.66 8.60 21.37; C121 -2.83 8.81 19.87; O122 -3.79 9.23 20.32"}, "notes_on_the_binding": ["HSE06-D3(BJ)'s values are less sure, since the program warned of the surface alone and the bound molecule (dispersion reference change)."], "reactions": [{"sort": "addition of the face's O–H to its tmm ligand and its Ru", "equation": "O–H* + Ru(tmm)(CO)₃ → O–Ru(CO)₃(tmm·H)*", "reacting_bonds": {"where_the_path's_search_began": "at an OH bonded to one W, with that group's own hydrogen", "bonds_to_form": ["H101–C107", "Ru106–O100"], "bonds_to_break": ["O100–H101"], "bonds_free_to_break_or_stay": ["Ru106–C107"]}, "outcome": "One saddle was found on the path. The product has a lower form, which DFT relaxed from another start, and the way to it wasn't calculated. The reaction energy is that form's.", "values": [{"quantity": "barrier, from the bound molecule to the highest saddle", "eV": {"r²SCAN+rVV10": 0.94, "HSE06-D3(BJ)": 0.82, "optB88-vdW": 0.96, "rev-vdW-DF2": 0.94, "ωB97M-V": 0.92}, "agreement": "The slab's 5 methods with dispersion span 0.14 eV, or 15% of r²SCAN+rVV10's value."}, {"quantity": "energy of the highest saddle, from the reactants apart", "eV": {"r²SCAN+rVV10": 0.22, "HSE06-D3(BJ)": 0.18, "optB88-vdW": 0.12, "rev-vdW-DF2": 0.35, "ωB97M-V": 0.18}, "agreement": "The slab's 5 methods with dispersion agree on the sign, and span 0.23 eV, or 105% of r²SCAN+rVV10's value."}, {"quantity": "reaction energy with all the products on the surface, from the reactants apart", "eV": {"r²SCAN+rVV10": -1.37, "HSE06-D3(BJ)": -1.3, "optB88-vdW": -1.42, "rev-vdW-DF2": -1.12, "ωB97M-V": -1.49}, "agreement": "The slab's 5 methods with dispersion agree on the sign, and span 0.37 eV, or 27% of r²SCAN+rVV10's value."}], "notes": ["HSE06-D3(BJ)'s values are less sure, since the program warned of the surface before the step, the path's start, the saddle, the path's end and the settled product (dispersion reference change)."], "states": [{"state": "the path's start", "is": "a minimum", "energy_eV": -0.44, "lengths_Å": {"H101–C107": 2.21, "Ru106–O100": 3.79, "O100–H101": 0.98, "Ru106–C107": 2.27}, "bonded_neighbours_Å": {"O100": "H101 0.98, W45 1.86", "H101": "O100 0.98", "Ru106": "C119 1.91, C121 1.91, C117 1.93, C108 2.08, C110 2.24, C109 2.24, C107 2.27", "C107": "H112 1.08, H111 1.08, C108 1.43, Ru106 2.27"}, "bader_charges_e": {"O100": -1.13, "H101": 0.61, "Ru106": 0.88, "C107": -0.2, "sum over the atoms from the gas": 0.05}, "gap_eV": {"r²SCAN+rVV10": 2.1, "HSE06-D3(BJ)": 2.7}, "dipole_e_Å": 0.94}, {"state": "the saddle", "is": "a saddle", "energy_eV": 0.22, "lengths_Å": {"H101–C107": 1.31, "Ru106–O100": 3.24, "O100–H101": 1.41, "Ru106–C107": 2.39}, "angles_deg": {"O100–H101–C107": 145, "Ru106–C107–H101": 63, "H101–O100–Ru106": 30, "C107–Ru106–O100": 52}, "imaginary_wavenumber_per_cm": 808, "bonded_neighbours_Å": {"O100": "W45 1.76", "H101": "C107 1.31", "Ru106": "C121 1.87, C119 1.94, C117 1.95, C108 2.08, C110 2.25, C109 2.25, C107 2.39", "C107": "H112 1.09, H111 1.09, H101 1.31, C108 1.47, Ru106 2.39"}, "bader_charges_e": {"O100": -1.01, "H101": 0.32, "Ru106": 0.95, "C107": -0.22, "sum over the atoms from the gas": 0.51}, "gap_eV": {"r²SCAN+rVV10": 2.73, "HSE06-D3(BJ)": 3.63}, "dipole_e_Å": 1.64}, {"state": "the path's end", "is": "a minimum", "energy_eV": -1.11, "lengths_Å": {"H101–C107": 1.09, "Ru106–O100": 2.11, "O100–H101": 2.82, "Ru106–C107": 3.32}, "bonded_neighbours_Å": {"O100": "W45 1.78, Ru106 2.11", "H101": "C107 1.09", "Ru106": "C121 1.85, C119 1.92, C117 1.95, C110 2.25, C109 2.29, C108 2.29, O100 2.11", "C107": "H111 1.09, H101 1.09, H112 1.10, C108 1.49"}, "bader_charges_e": {"O100": -1.03, "H101": 0.04, "Ru106": 1.08, "C107": 0.03, "sum over the atoms from the gas": 0.76}, "gap_eV": {"r²SCAN+rVV10": 2.37, "HSE06-D3(BJ)": 3.09}, "dipole_e_Å": 1.25}, {"state": "the settled product", "bonded_neighbours_Å": {"O100": "W45 1.78, Ru106 2.11", "H101": "C107 1.09", "Ru106": "C121 1.85, C119 1.94, C117 1.95, C110 2.24, C109 2.25, C108 2.28, O100 2.11", "C107": "H112 1.09, H101 1.09, H111 1.09, C108 1.50"}, "bader_charges_e": {"O100": -1.04, "H101": 0.01, "Ru106": 1.08, "C107": 0.04}, "gap_eV": {"r²SCAN+rVV10": 2.55, "HSE06-D3(BJ)": 3.25}, "dipole_e_Å": 1.33}], "vibrations_at_its_top": {"method": "r²SCAN+rVV10, harmonic, with imaginary wavenumbers written as negative", "moving_atoms": "C7H7O4Ru", "zero_point_energy_less_the_reactants_eV": -0.11, "wavenumbers_per_cm": [3233, 3229, 3170, 3134, 3131, 3079, 2163, 2109, 2084, 1513, 1508, 1463, 1450, 1400, 1352, 1238, 1055, 1037, 1028, 966, 954, 923, 919, 894, 835, 799, 758, 652, 582, 574, 536, 498, 479, 457, 454, 441, 438, 427, 412, 376, 358, 331, 304, 246, 157, 129, 119, 115, 106, 89, 76, 61, 57, 31, 20, 13, -808]}, "positions_Å": {"the saddle": "W45 6.14 5.49 15.49; O100 7.32 4.68 16.51; H101 7.71 4.50 17.86; Ru106 8.50 5.91 19.27; C107 7.81 3.66 18.85; C108 8.48 4.01 20.11; C109 7.70 4.76 21.03; C110 9.86 4.29 20.01; H111 8.36 2.97 18.22; H112 6.76 3.40 18.95; H113 8.14 5.10 21.96; H114 6.62 4.63 21.03; H115 10.41 4.60 20.89; H116 10.43 3.82 19.22; C117 6.95 7.07 19.01; O118 6.06 7.78 19.04; C119 9.59 6.46 17.76; O120 10.32 6.78 16.95; C121 9.29 7.21 20.34; O122 9.79 7.98 21.03", "the settled product": "W45 6.11 5.53 15.47; O100 7.24 4.91 16.71; H101 7.03 4.16 21.81; Ru106 7.94 5.47 18.62; C107 7.54 3.41 21.22; C108 7.31 3.59 19.74; C109 6.16 4.28 19.29; C110 8.32 3.27 18.81; H111 7.13 2.44 21.49; H112 8.60 3.40 21.47; H113 5.75 4.05 18.31; H114 5.46 4.65 20.02; H115 9.25 2.88 19.19; H116 8.05 3.01 17.80; C117 7.04 7.20 18.55; O118 6.56 8.22 18.70; C119 9.59 6.05 17.79; O120 10.56 6.43 17.33; C121 8.61 5.98 20.27; O122 9.04 6.33 21.27"}}, {"sort": "loss of its CO to the gas", "equation": "Ru(tmm)(CO)₃ → Ru(tmm)(CO)₂* + CO", "reacting_bonds": {"where_the_path's_search_began": "at an O atom bonded to one W", "bonds_to_form": ["Ru106–O74"], "bonds_to_break": ["Ru106–C119"]}, "outcome": "One saddle was found on the path.", "values": [{"quantity": "barrier, from the bound molecule to the highest saddle", "eV": {"r²SCAN+rVV10": 1.65, "HSE06-D3(BJ)": 1.69, "optB88-vdW": 1.58, "rev-vdW-DF2": 1.65}, "agreement": "The slab's 4 methods with dispersion span 0.11 eV, or 7% of r²SCAN+rVV10's value."}, {"quantity": "energy of the highest saddle, from the reactants apart", "eV": {"r²SCAN+rVV10": 0.93, "HSE06-D3(BJ)": 1.05, "optB88-vdW": 0.74, "rev-vdW-DF2": 1.06}, "agreement": "The slab's 4 methods with dispersion agree on the sign, and span 0.32 eV, or 34% of r²SCAN+rVV10's value."}, {"quantity": "reaction energy with all the products on the surface, from the reactants apart", "eV": {"r²SCAN+rVV10": 0.6, "HSE06-D3(BJ)": 0.68, "optB88-vdW": 0.4, "rev-vdW-DF2": 0.72}, "agreement": "The slab's 4 methods with dispersion agree on the sign, and span 0.32 eV, or 53% of r²SCAN+rVV10's value."}, {"quantity": "reaction energy with the by-product in the gas, from the reactants apart", "eV": {"r²SCAN+rVV10": 0.75, "HSE06-D3(BJ)": 0.79, "optB88-vdW": 0.56, "rev-vdW-DF2": 0.8}, "agreement": "The slab's 4 methods with dispersion agree on the sign, and span 0.24 eV, or 32% of r²SCAN+rVV10's value."}, {"quantity": "desorption energy of the by-product, which includes the surface's relaxation afterwards, with no barrier searched for", "eV": {"r²SCAN+rVV10": 0.15, "HSE06-D3(BJ)": 0.11, "optB88-vdW": 0.15, "rev-vdW-DF2": 0.08}, "agreement": "The slab's 4 methods with dispersion agree on the sign, and span 0.07 eV, or 47% of r²SCAN+rVV10's value."}], "notes": ["HSE06-D3(BJ)'s values are less sure, since the program warned of the surface before the step, the path's start, the saddle, the path's end and the surface after the step (dispersion reference change)."], "states": [{"state": "the saddle", "is": "a saddle", "energy_eV": 0.93, "lengths_Å": {"Ru106–O74": 2.57, "Ru106–C119": 2.74}, "angles_deg": {"C119–Ru106–O74": 67}, "imaginary_wavenumber_per_cm": 108, "bonded_neighbours_Å": {"O74": "W29 1.71", "Ru106": "C121 1.87, C117 1.87, C108 2.08, C109 2.14, C107 2.27, C110 2.28", "C119": "O120 1.13"}, "bader_charges_e": {"O74": -0.91, "Ru106": 0.91, "C119": 1.14}, "gap_eV": {"r²SCAN+rVV10": 0.87, "HSE06-D3(BJ)": 1.5}, "dipole_e_Å": 0.77}, {"state": "the path's end", "is": "a minimum", "energy_eV": 0.6, "lengths_Å": {"Ru106–O74": 2.18, "Ru106–C119": 3.67}, "bonded_neighbours_Å": {"O74": "W29 1.72, Ru106 2.18", "Ru106": "C117 1.86, C121 1.89, C108 2.07, C109 2.15, C107 2.25, C110 2.26, O74 2.18", "C119": "O120 1.13"}, "bader_charges_e": {"O74": -0.96, "Ru106": 0.95, "C119": 1.21}, "gap_eV": {"r²SCAN+rVV10": 0.94, "HSE06-D3(BJ)": 1.54}, "dipole_e_Å": 0.6}, {"state": "the surface after the step", "is": "a minimum", "lengths_Å": {"Ru106–O74": 2.17}, "bonded_neighbours_Å": {"O74": "W29 1.72, Ru106 2.17", "Ru106": "C117 1.88, C121 1.88, C108 2.07, C109 2.16, C110 2.25, C107 2.25, O74 2.17"}, "bader_charges_e": {"O74": -0.96, "Ru106": 0.95}, "gap_eV": {"r²SCAN+rVV10": 0.92, "HSE06-D3(BJ)": 1.56}, "band_edges_from_the_vacuum_eV": {"r²SCAN+rVV10": {"highest_filled": -5.96, "lowest_empty": -5.04}, "HSE06-D3(BJ)": {"highest_filled": -6.47, "lowest_empty": -4.91}}, "dipole_e_Å": 0.61}]}, {"sort": "scission of one of its C–H bonds", "equation": "Ru(tmm)(CO)₃ → C₇H₅O₃Ru* + H*, by C–H scission", "reacting_bonds": {"where_the_path's_search_began": "at a C bonded to one C, two H and one Ru, with the molecule's H brought to an O atom bonded to two W, and its C to a W atom bonded to four O, across the bond between those", "bonds_to_form": ["H112–O18", "C107–W29"], "bonds_to_break": ["C107–H112"], "bonds_free_to_break_or_stay": ["O18–W29"]}, "outcome": "One saddle was found on the path.", "values": [{"quantity": "barrier, from the bound molecule to the highest saddle", "eV": {"r²SCAN+rVV10": 1.95, "HSE06-D3(BJ)": 1.85, "optB88-vdW": 2.02, "rev-vdW-DF2": 1.93, "ωB97M-V": 2.08}, "agreement": "The slab's 5 methods with dispersion span 0.23 eV, or 12% of r²SCAN+rVV10's value."}, {"quantity": "energy of the highest saddle, from the reactants apart", "eV": {"r²SCAN+rVV10": 1.24, "HSE06-D3(BJ)": 1.21, "optB88-vdW": 1.18, "rev-vdW-DF2": 1.34, "ωB97M-V": 1.34}, "agreement": "The slab's 5 methods with dispersion agree on the sign, and span 0.16 eV, or 13% of r²SCAN+rVV10's value."}, {"quantity": "reaction energy with all the products on the surface, from the reactants apart", "eV": {"r²SCAN+rVV10": 0.73, "HSE06-D3(BJ)": 0.74, "optB88-vdW": 0.7, "rev-vdW-DF2": 0.88, "ωB97M-V": 0.68}, "agreement": "The slab's 5 methods with dispersion agree on the sign, and span 0.20 eV, or 27% of r²SCAN+rVV10's value."}], "notes": ["HSE06-D3(BJ)'s values are less sure, since the program warned of the surface before the step, the path's start, the saddle and the path's end (dispersion reference change)."], "states": [{"state": "the saddle", "is": "a saddle", "energy_eV": 1.24, "lengths_Å": {"H112–O18": 1.3, "C107–W29": 2.2, "C107–H112": 1.35, "O18–W29": 2.19}, "angles_deg": {"C107–H112–O18": 136, "W29–O18–H112": 77, "H112–C107–W29": 75, "O18–W29–C107": 68}, "imaginary_wavenumber_per_cm": 1164, "bonded_neighbours_Å": {"O18": "W17 1.92, W29 2.19", "W29": "O74 1.70, O63 1.78, O26 1.83, O18 2.19, C107 2.20", "C107": "H111 1.10, H112 1.35, C108 1.46, W29 2.20, Ru106 2.31", "H112": "C107 1.35"}, "bader_charges_e": {"O18": -1.16, "W29": 2.85, "C107": -0.6, "H112": 0.41, "sum over the atoms from the gas": 0.3}, "gap_eV": {"r²SCAN+rVV10": 2.75, "HSE06-D3(BJ)": 3.49}, "dipole_e_Å": 1.27}, {"state": "the path's end", "is": "a minimum", "energy_eV": 0.73, "lengths_Å": {"H112–O18": 0.98, "C107–W29": 2.13, "C107–H112": 2.09, "O18–W29": 2.3}, "bonded_neighbours_Å": {"O18": "H112 0.98, W17 2.03, W29 2.30", "W29": "O74 1.71, O63 1.78, O26 1.84, O18 2.30, C107 2.13", "C107": "H111 1.10, C108 1.44, W29 2.13, Ru106 2.27", "H112": "O18 0.98"}, "bader_charges_e": {"O18": -1.22, "W29": 2.83, "C107": -0.57, "H112": 0.58, "sum over the atoms from the gas": 0.29}, "gap_eV": {"r²SCAN+rVV10": 2.21, "HSE06-D3(BJ)": 2.87}, "dipole_e_Å": 0.94}]}], "rates": {"about": "Rates are by transition-state theory, from each named method's energies on r²SCAN+rVV10's structures, with a value for each temperature. The spread is the range of the methods' logarithms. rev-vdW-DF2 and optB88-vdW are close kin, so their agreement shows little. Gases are ideal, with their translation, rigid rotation, symmetry number and spin. Calculated vibrations are r²SCAN+rVV10's harmonic ones, of the whole molecule and of the surface's light atoms that it engages. A small imaginary one counts as real, and any under 50 cm⁻¹ is raised to that. Estimated vibrations come from a rule of ours, which turns a gas's rigid motions into soft vibrations and is fitted to calculated ones, so their prefactors are only typical ones. On 919 calculated states, most of them outside that fit, it misses the free energy's thermal part by 12% on average (about 13-fold in a rate at 280 °C), and by far more with bulky ligands, so it's shifted to match a like calculated state where there is one. Every site is taken to cover 0.2 nm², to match the calculated one, to ignore its neighbours and to trap each molecule that strikes it while it's empty. Desorption follows from that by detailed balance. “At once” marks a constant over kT/h, about 10¹³ s⁻¹, where this theory fails and no spread is given. A reaction's rate is how fast an unreacted site is converted for good, if that were its only reaction. A product can fall back until its by-product leaves, or until a further step uses it up, which is assumed to take a second. Only the time that a site spends unreacted is counted, so a rate can exceed that step's. The rate includes the wait for a molecule, so it can't exceed the collisions, and methods that all reach that limit may still differ on the barrier. Tunnelling, other conformers and a weakly bound molecule's free gliding are left out, so the spread isn't the whole error. These are single steps on an ideal face, and not rates of growth.", "celsius": [150, 250, 350, 450], "gas_pressure_Pa": 10, "log10_collisions_with_a_site_per_second": [4.2, 4.2, 4.1, 4.1], "the_whole_molecule": {"vibrations": "calculated", "entropy_of_adsorption_J_per_mol_K_at_250_C_and_1_bar": -176, "desorption": {"log10_prefactor_per_second_at_250_C": 17.1, "arrhenius_activation_energy_eV_at_250_C": {"r²SCAN+rVV10": 0.6, "rev-vdW-DF2": 0.47, "optB88-vdW": 0.73, "HSE06-D3(BJ)": 0.52, "ωB97M-V": 0.63}, "log10_rate_constant_per_second": {"r²SCAN+rVV10": [9.9, 11.3, 12.2, 12.9], "rev-vdW-DF2": [11.5, 12.6, "at once", "at once"], "optB88-vdW": [8.4, 10.1, 11.2, 12.0], "HSE06-D3(BJ)": [10.9, 12.1, 12.9, "at once"], "ωB97M-V": [9.7, 11.1, 12.1, 12.7], "spread": [3.1, 2.5, null, null]}}, "log10_share_of_sites_taken_if_it_did_not_react": {"r²SCAN+rVV10": [-5.7, -7.1, -8.1, -8.8], "rev-vdW-DF2": [-7.2, -8.4, -9.1, -9.7], "optB88-vdW": [-4.2, -5.9, -7.1, -7.9], "HSE06-D3(BJ)": [-6.6, -7.9, -8.7, -9.3], "ωB97M-V": [-5.4, -6.9, -7.9, -8.6], "spread": [3.0, 2.5, 2.0, 1.8]}}, "reactions": [{"equation": "O–H* + Ru(tmm)(CO)₃ → O–Ru(CO)₃(tmm·H)*", "note": "By r²SCAN+rVV10 at 350 °C its product mostly falls back, so its rate rests on the assumed further step, and would be higher if that is quicker.", "vibrations": "calculated", "over_its_transition_state_from_the_bound_molecule": {"log10_prefactor_per_second_at_250_C": 12.6, "arrhenius_activation_energy_eV_at_250_C": {"r²SCAN+rVV10": 0.83, "rev-vdW-DF2": 0.83, "optB88-vdW": 0.86, "HSE06-D3(BJ)": 0.71, "ωB97M-V": 0.81}, "log10_rate_constant_per_second": {"r²SCAN+rVV10": [2.7, 4.6, 5.9, 6.8], "rev-vdW-DF2": [2.7, 4.6, 5.8, 6.8], "optB88-vdW": [2.4, 4.3, 5.6, 6.6], "HSE06-D3(BJ)": [4.1, 5.7, 6.8, 7.6], "ωB97M-V": [2.9, 4.8, 6.0, 6.9], "spread": [1.7, 1.4, 1.2, 1.0]}}, "log10_reverse_rate_constant_per_second": {"r²SCAN+rVV10": [-4.0, -0.7, 1.5, 3.2], "rev-vdW-DF2": [-2.6, 0.4, 2.5, 4.0], "optB88-vdW": [-3.5, -0.3, 1.9, 3.5], "HSE06-D3(BJ)": [-2.8, 0.3, 2.4, 3.9], "ωB97M-V": [-5.0, -1.5, 0.9, 2.6], "spread": [2.4, 1.9, 1.6, 1.4]}, "log10_rate_of_first_reaching_its_product_per_site_per_second": {"r²SCAN+rVV10": [-3.0, -2.6, -2.2, -2.0], "rev-vdW-DF2": [-4.6, -3.8, -3.3, -2.9], "optB88-vdW": [-1.8, -1.6, -1.4, -1.3], "HSE06-D3(BJ)": [-2.5, -2.2, -1.9, -1.7], "ωB97M-V": [-2.5, -2.2, -1.9, -1.7], "spread": [2.8, 2.2, 1.9, 1.6]}, "log10_rate_per_site_per_second_if_it_were_the_only_reaction": {"r²SCAN+rVV10": [-3.0, -2.6, -3.8, -5.1], "rev-vdW-DF2": [-4.6, -4.4, -5.8, -6.9], "optB88-vdW": [-1.8, -1.8, -3.3, -4.8], "HSE06-D3(BJ)": [-2.5, -2.7, -4.3, -5.6], "ωB97M-V": [-2.5, -2.2, -2.8, -4.3], "spread": [2.8, 2.6, 3.0, 2.6]}}, {"equation": "Ru(tmm)(CO)₃ → Ru(tmm)(CO)₂* + CO", "vibrations": "calculated and estimated", "over_its_transition_state_from_the_bound_molecule": {"log10_prefactor_per_second_at_250_C": 12.6, "log10_rate_constant_per_second": {"r²SCAN+rVV10": [-6.4, -2.8, -0.3, 1.5], "rev-vdW-DF2": [-6.5, -2.8, -0.4, 1.4], "optB88-vdW": [-5.6, -2.2, 0.2, 1.9], "HSE06-D3(BJ)": [-6.9, -3.2, -0.7, 1.2], "spread": [1.3, 1.0, 0.9, 0.7]}}, "log10_rate_per_site_per_second_if_it_were_the_only_reaction": {"r²SCAN+rVV10": [-12.1, -10.0, -8.4, -7.3], "rev-vdW-DF2": [-13.7, -11.2, -9.5, -8.2], "optB88-vdW": [-9.9, -8.1, -6.9, -6.0], "HSE06-D3(BJ)": [-13.5, -11.1, -9.4, -8.1], "spread": [3.8, 3.1, 2.6, 2.2]}}, {"equation": "Ru(tmm)(CO)₃ → C₇H₅O₃Ru* + H*, by C–H scission", "note": "By r²SCAN+rVV10 at 150 °C its product mostly falls back, so its rate rests on the assumed further step, and would be higher if that is quicker.", "vibrations": "calculated and estimated", "over_its_transition_state_from_the_bound_molecule": {"log10_prefactor_per_second_at_250_C": 12.6, "log10_rate_constant_per_second": {"r²SCAN+rVV10": [-9.4, -5.2, -2.4, -0.3], "rev-vdW-DF2": [-9.1, -5.0, -2.2, -0.1], "optB88-vdW": [-10.3, -5.9, -2.9, -0.8], "HSE06-D3(BJ)": [-8.2, -4.2, -1.5, 0.4], "ωB97M-V": [-10.9, -6.4, -3.4, -1.2], "spread": [2.7, 2.2, 1.9, 1.6]}}, "log10_rate_per_site_per_second_if_it_were_the_only_reaction": {"r²SCAN+rVV10": [-24.0, -22.1, -20.8, -19.8], "rev-vdW-DF2": [-25.8, -23.5, -22.0, -20.8], "optB88-vdW": [-23.7, -21.8, -20.5, -19.6], "HSE06-D3(BJ)": [-24.1, -22.2, -20.8, -19.8], "ωB97M-V": [-23.3, -21.6, -20.3, -19.4], "spread": [2.5, 1.9, 1.7, 1.4]}}]}, "notes_on_the_results": {"doubts": ["D3's coefficients for W switch near these structures, by a step of about 0.13 eV for each such atom, so HSE06-D3(BJ)'s values are less sure."]}, "run_times": ["placing of the adsorbate's starts, by geometry alone: 4 s on 4 vCPUs (Intel Xeon).", "relaxations with a learned potential, and not DFT, 2 runs (122 atoms): 2 to 46 s each on one shared H100.", "anneals by molecular dynamics, and relaxations with a learned potential, and not DFT, 4 runs (120 to 122 atoms): 36 to 62 s each on one shared H100.", "search for poses with the learned potential PET-MAD-S 1.6.0 and D3 (122 atoms): 1,809 s on 16 vCPUs (AMD EPYC).", "r²SCAN+rVV10 relaxation, with the learned potential PET-MAD choosing the steps, 14 runs (105 to 122 atoms): 41 to 838 s each on 16 vCPUs (AMD EPYC, Intel Xeon).", "r²SCAN+rVV10 single point, with a search for lower electronic states, 18 runs (105 to 122 atoms): 77 to 366 s each on 16 vCPUs (AMD EPYC, Intel Xeon).", "r²SCAN+rVV10 relaxation of a molecule in the DFT code, with the learned potential PET-MAD choosing the steps, 2 runs (2 to 17 atoms): 13 to 42 s each on 8 vCPUs (AMD EPYC).", "r²SCAN+rVV10 single point of a molecule in the DFT code, with a search for lower electronic states, 2 runs (2 to 17 atoms): 21 to 45 s each on 8 vCPUs (AMD EPYC).", "search for the step's paths with the learned potential PET-MAD and D3(BJ), 3 runs (122 atoms): 7,267 to 8,296 s each on 16 vCPUs (AMD EPYC).", "first guesses at the step's saddles with the learned potential PET-MAD and D3(BJ), 3 runs (122 atoms): 478 to 518 s each on 16 vCPUs (AMD EPYC).", "searches for saddles and their ends with a learned potential, and not DFT, 9 runs (122 atoms): 28 to 453 s each on one shared H100.", "turning groups about their bonds, with no energies, 3 runs: 2 s each on 4 vCPUs (AMD EPYC).", "checks of the proposed structures with the learned potential PET-MAD and D3(BJ), 3 runs (122 atoms): 127 to 755 s each on 8 vCPUs (AMD EPYC, Intel Xeon).", "r²SCAN+rVV10 search for saddles and their ends in the DFT code, with the learned potential PET-MAD choosing the steps, 3 runs (122 atoms): 3,048 to 9,076 s each on 16 vCPUs (AMD EPYC).", "rev-vdW-DF2 single point of a molecule in the DFT code, with a search for lower electronic states, 2 runs (2 to 17 atoms): 11 to 36 s each on 8 vCPUs (AMD EPYC).", "optB88-vdW single point of a molecule in the DFT code, with a search for lower electronic states, 2 runs (2 to 17 atoms): 10 to 38 s each on 8 vCPUs (AMD EPYC).", "HSE06-D3(BJ) single point of a molecule in the DFT code, with a search for lower electronic states (17 atoms): 16 s on one H200.", "ωB97M-V single point of a molecule in the DFT code, with a search for lower electronic states (17 atoms): 24 s on one H200.", "rev-vdW-DF2 single point, with a search for lower electronic states, 3 runs (105 to 122 atoms): 56 to 78 s each on 16 vCPUs (AMD EPYC).", "optB88-vdW single point, with a search for lower electronic states, 3 runs (105 to 122 atoms): 71 to 96 s each on 16 vCPUs (AMD EPYC).", "HSE06-D3(BJ) single point, with a search for lower electronic states, 2 runs (105 to 122 atoms): 19 to 20 s each on one H200.", "ωB97M-V single point, with a search for lower electronic states (105 atoms): 59 s on one H200.", "rev-vdW-DF2 single points on 3 structures in the DFT code, with a search for lower electronic states, 2 runs (122 atoms): 166 to 226 s each on 16 vCPUs (AMD EPYC).", "optB88-vdW single points on 3 structures in the DFT code, with a search for lower electronic states, 2 runs (122 atoms): 176 to 210 s each on 16 vCPUs (AMD EPYC).", "HSE06-D3(BJ) single points on 3 structures in the DFT code, with a search for lower electronic states (122 atoms): 65 s on one H100.", "ωB97M-V single points on 3 structures in the DFT code, with a search for lower electronic states (122 atoms): 192 s on one H100.", "HSE06-D3(BJ) single points on 3 structures in the DFT code, with a search for lower electronic states (122 atoms): 65 s on one H200.", "ωB97M-V single points on 3 structures in the DFT code, with a search for lower electronic states (122 atoms): 164 s on one H200.", "HSE06-D3(BJ) single point of a molecule in the DFT code, with a search for lower electronic states (2 atoms): 10 s on 8 vCPUs (AMD EPYC).", "rev-vdW-DF2 single points on 4 structures in the DFT code, with a search for lower electronic states (122 atoms): 216 s on 16 vCPUs (AMD EPYC).", "optB88-vdW single points on 4 structures in the DFT code, with a search for lower electronic states (122 atoms): 285 s on 16 vCPUs (AMD EPYC).", "HSE06-D3(BJ) single points on 4 structures in the DFT code, with a search for lower electronic states (122 atoms): 92 s on one H200.", "r²SCAN+rVV10 force constants by finite differences in the DFT code, 11 runs (105 to 122 atoms): 112 to 1,292 s each on 16 vCPUs (AMD EPYC, Intel Xeon).", "r²SCAN+rVV10 force constants by finite differences in the DFT code (17 atoms): 810 s on 8 vCPUs (AMD EPYC).", "ωB97M-V single point, with a search for lower electronic states (122 atoms): 91 s on one H100.", "HSE06-D3(BJ) single point, with a search for lower electronic states (122 atoms): 589 s on 16 vCPUs (Intel Xeon).", "ωB97M-V single point, with a search for lower electronic states (122 atoms): 2,637 s on 16 vCPUs (AMD EPYC)."]}